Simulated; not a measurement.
{"formula": "In2O3", "crystal": "In2O3", "space_group": "Ia-3", "property": "how much a point defect lowers the lattice thermal conductivity", "of": {"defect": "Cu on In's site", "site": "8a (0, 0, 0)", "charge": 2, "unpaired_electrons": 0, "guest's_distance_from_that_site_in_r²SCAN_Å": 0.0, "masses_amu": {"Cu": 63.5, "In": 114.8}, "1e20_per_cm3_as_percent_of_the_atoms": 0.13}, "series": ["Defects on In's site in In2O3, at a charge of +2, as scatterers of heat", "Cu on In's site in In2O3, at each charge, as a scatterer of heat", "Cu on In's site in different crystals, at a charge of +2, as a scatterer of heat"], "method": {"programs": "VASP 6.6.1 for the forces, phono3py 4.13 for three-phonon scattering and the Boltzmann equation, FourPhonon 1.3 for four-phonon scattering, and our own scripts for the sum over the three lowest branches, isotope scattering (by Tamura's formula), relaxations, force constants and T-matrix", "steps": ["The defect's spin and starting structure were taken from a separate search of ours in VASP, among several structures.", "It was relaxed in r²SCAN in supercells of 80 and 160 sites, and from r²SCAN's structure in HSE06 and in PBEsol in 80, each at that method's own lattice constants, in a uniform background charge. Its distances and stretching constants are given for the large supercell in r²SCAN, and for the small one in the other two.", "In each of those, force constants were calculated for the guest and its first neighbours, and for any far-moved or spin-bearing atoms and their neighbours, by moves of ±0.02 Å, with symmetry used for equivalent atoms. In r²SCAN's small supercell that was done for the nearest 13 atoms, out to about the second neighbours, and every method takes the outer ones' part from there. HSE06 and PBEsol take the change from the small supercell to the large one from r²SCAN. Further out, to about 9 Å, the change in the force constants comes from the defect's strain and the pure crystal's third-order constants.", "Each phonon's rate of scattering is the T-matrix's, which holds to all orders for one defect in an endless crystal (after Mingo and others, 2010). It's averaged over the defect's orientations, multiplied by the concentration, and added to the phonon's other rates. A rate that is given for a frequency is a weighted mean over the phonons within about 12% of it, each scaled to it as the fourth power (or within about 20% and as the square, for the pure crystal's). So near a sharp resonance it can be far from the rate at that very frequency. Mass and bonds interfere, so their separate parts don't add up to the whole. A resonance here is a frequency at which one scattering channel's phase shift rises through an odd multiple of π/2, where that channel scatters as strongly as it can. It may be sharp or very broad, and is counted only if the shift goes on by at least 0.1π before it falls back. The shifts are found with the crystal's spectrum smoothed over about 0.2% of its highest frequency, so a resonance that needs a sharper feature of that spectrum, such as a flat band's edge, isn't counted. In 200 tests on coarser grids of frequencies and wavevectors, 96% gave the same result within 3%. In the others the lowest resonance moved by up to 60%, or was found on only one grid.", "The pure crystal was relaxed in each method, at 0 K and with no thermal expansion. HSE06's was relaxed in r²SCAN with the hybrid's change in the forces and stress added, as found in a supercell of 80 atoms.", "Its harmonic force constants come from moving each atom by ±0.02 Å, in r²SCAN in a supercell of 160 atoms. HSE06's and PBEsol's are those, plus the method's own difference from r²SCAN in 80 atoms. Each supercell has one k-point, away from Γ, and a cutoff of 420 eV. The dipoles' long-range part has VASP's Born charges in PBEsol, and the electronic permittivity in r²SCAN from our DFT code. It's multiplied by 1.06 in HSE06 and 0.88 in PBEsol, as fitted to their distant force constants.", "Its third- and fourth-order constants were fitted to the forces in small, randomly shaken supercells, in r²SCAN and in PBEsol. HSE06 has no fit of its own. It takes r²SCAN's, with the third order multiplied by 1.03, the ratio of the two methods' cubic forces in one shaken supercell.", "The conductivity is the lattice's alone, with three-phonon, four-phonon and natural isotope scattering, and is a mean over directions unless one is named. Relaxation times were summed over a mesh of 343 wavevectors, except in the three lowest branches, which our own script summed over 6,000 distinct ones that crowd towards Γ. There the three- and four-phonon rates are interpolated, with the three-phonon ones near Γ calculated on meshes two and four times as fine. For longer waves than were calculated, both are taken to fall as the square of the frequency. What the full solution of the Boltzmann equation adds to the relaxation times' result was taken from a mesh of 125 wavevectors, and the tunnelling between branches was added."], "known_error": "This method missed our pass mark against measurements at 300 K. For 11 impurities that give few free carriers, r²SCAN's added thermal resistivity is typically off by a factor of 1.6, either way, where the mark was 1.5. The worst three are off by 2.5 to 3, and the conductivity itself typically by 22%. Of 21 pairs of their samples that differ clearly, 15 are in the right order. A twelfth impurity gave no result. No oxide is in that check. It's much worse for dopants that give free carriers. For five in Si, 3C-SiC and GaN, the measured added resistivity is typically four times r²SCAN's, and can be far more, probably because the carriers' own scattering is left out. So these values aren't those of a crystal with that many free carriers. The change in the force constants is cut off beyond the nearest atoms, in every method alike. Against r²SCAN's own forces for a frozen sound wave, on ten dopants, that put the bonds' part of the scattering off by about 10% in the middle of the acoustic band, and by a typical factor of 1.5 (2.7 at worst) at the lowest frequencies tested, either way. Against published calculations of 12 defects, r²SCAN's added resistivity is within 40% for nine. For three shallow dopants it's about two to four times smaller than theirs, which we haven't explained."}, "results": {"r²SCAN": {"mean_conductivity_at_300_K_without_free_carriers_W_per_m_K": {"pure": 12.9, "1e17 per cm³": 12.9, "1e18 per cm³": 12.9, "1e19 per cm³": 12.7, "1e20 per cm³": 11.6, "1e21 per cm³": 7.4}, "defects_per_cm3_that_lower_it_by": {"a tenth": 1e+20, "half": "over 1e21"}, "with_1e20_defects_per_cm3": {"fall_at_300_K_percent": 10, "added_thermal_resistivity_at_300_K_m_K_per_kW": 8.7, "conductivity_at_300_K_with_part_of_the_scattering_W_per_m_K": {"the change of mass alone": 12.6, "the change of the bonds alone": 11.7}, "other_conductivities_W_per_m_K": {"at 200 K": {"pure": 22.4, "with_defects": 18.7}, "at 400 K": {"pure": 9.29, "with_defects": 8.63}, "at 600 K": {"pure": 6.12, "with_defects": 5.86}, "with boundaries that limit free paths to 20 nm, at 300 K": {"pure": 3.85, "with_defects": 3.52}, "with boundaries that limit free paths to 100 nm, at 300 K": {"pure": 6.41, "with_defects": 5.73}, "with boundaries that limit free paths to 1000 nm, at 300 K": {"pure": 10.1, "with_defects": 9.03}}, "below_which_half_of_the_heat_is_carried_by_relaxation_times_at_300_K": {"frequency_THz": {"pure": 1.6}, "free_path_nm": {"pure": 140}}, "mean_scattering_rates_of_phonons_at_300_K_per_ns": {"0.5 THz": {"by_the_defects": 0.062, "by_their_mass_alone": 0.0031, "by_their_bonds_alone": 0.059, "in_the_pure_crystal": 4.0}, "1 THz": {"by_the_defects": 0.77, "by_their_mass_alone": 0.048, "by_their_bonds_alone": 0.73, "in_the_pure_crystal": 14}, "1.5 THz": {"by_the_defects": 2.9, "by_their_mass_alone": 0.24, "by_their_bonds_alone": 2.8, "in_the_pure_crystal": 30}, "2 THz": {"by_the_defects": 7.1, "by_their_mass_alone": 0.84, "by_their_bonds_alone": 7.0, "in_the_pure_crystal": 52}, "3 THz": {"by_the_defects": 40, "by_their_mass_alone": 8.7, "by_their_bonds_alone": 37, "in_the_pure_crystal": 110}, "4 THz": {"by_the_defects": 62, "by_their_mass_alone": 20, "by_their_bonds_alone": 60, "in_the_pure_crystal": 190}}}, "lowest_resonance": {"frequency_THz": 4.6}, "the_guest's_neighbours": [{"to": "6 O", "distance_Å": 1.97, "stretching_constant_eV_per_Å2": 4.3}], "In's_neighbours_in_the_pure_crystal": [{"to": "6 O", "distance_Å": 2.19, "stretching_constant_eV_per_Å2": 4.3}], "principal_stiffnesses_against_moving_that_atom_alone_eV_per_Å2": {"Cu": [19.8, 22.3, 22.3], "In in the pure crystal": [10.5, 19.1, 19.1]}}, "HSE06": {"mean_conductivity_at_300_K_without_free_carriers_W_per_m_K": {"pure": 12.3, "1e17 per cm³": 12.3, "1e18 per cm³": 12.3, "1e19 per cm³": 12.2, "1e20 per cm³": 11.2, "1e21 per cm³": 7.47}, "defects_per_cm3_that_lower_it_by": {"a tenth": 1.2e+20, "half": "over 1e21"}, "with_1e20_defects_per_cm3": {"fall_at_300_K_percent": 8.9, "added_thermal_resistivity_at_300_K_m_K_per_kW": 7.9, "conductivity_at_300_K_with_part_of_the_scattering_W_per_m_K": {"the change of mass alone": 12.1, "the change of the bonds alone": 11.3}, "other_conductivities_W_per_m_K": {"at 200 K": {"pure": 21.1, "with_defects": 18.0}, "at 400 K": {"pure": 8.93, "with_defects": 8.37}, "at 600 K": {"pure": 5.99, "with_defects": 5.76}, "with boundaries that limit free paths to 20 nm, at 300 K": {"pure": 3.85, "with_defects": 3.54}, "with boundaries that limit free paths to 100 nm, at 300 K": {"pure": 6.29, "with_defects": 5.67}, "with boundaries that limit free paths to 1000 nm, at 300 K": {"pure": 9.77, "with_defects": 8.81}}, "below_which_half_of_the_heat_is_carried_by_relaxation_times_at_300_K": {"frequency_THz": {"pure": 1.6}, "free_path_nm": {"pure": 130}}, "mean_scattering_rates_of_phonons_at_300_K_per_ns": {"0.5 THz": {"by_the_defects": 0.044, "by_their_mass_alone": 0.0029, "by_their_bonds_alone": 0.041, "in_the_pure_crystal": 4.2}, "1 THz": {"by_the_defects": 0.57, "by_their_mass_alone": 0.045, "by_their_bonds_alone": 0.53, "in_the_pure_crystal": 14}, "1.5 THz": {"by_the_defects": 2.3, "by_their_mass_alone": 0.23, "by_their_bonds_alone": 2.2, "in_the_pure_crystal": 32}, "2 THz": {"by_the_defects": 6.1, "by_their_mass_alone": 0.77, "by_their_bonds_alone": 5.9, "in_the_pure_crystal": 55}, "3 THz": {"by_the_defects": 37, "by_their_mass_alone": 8.1, "by_their_bonds_alone": 34, "in_the_pure_crystal": 120}, "4 THz": {"by_the_defects": 65, "by_their_mass_alone": 20, "by_their_bonds_alone": 65, "in_the_pure_crystal": 210}}}, "lowest_resonance": {"frequency_THz": 4.7}, "the_guest's_neighbours": [{"to": "6 O", "distance_Å": 1.95, "stretching_constant_eV_per_Å2": 5.2}], "In's_neighbours_in_the_pure_crystal": [{"to": "6 O", "distance_Å": 2.18, "stretching_constant_eV_per_Å2": 4.2}], "principal_stiffnesses_against_moving_that_atom_alone_eV_per_Å2": {"Cu": [23.0, 25.6, 25.6], "In in the pure crystal": [10.6, 19.2, 19.2]}}, "PBEsol": {"mean_conductivity_at_300_K_without_free_carriers_W_per_m_K": {"pure": 12.2, "1e17 per cm³": 12.2, "1e18 per cm³": 12.2, "1e19 per cm³": 12.1, "1e20 per cm³": 11.0, "1e21 per cm³": 7.03}, "defects_per_cm3_that_lower_it_by": {"a tenth": 1e+20, "half": "over 1e21"}, "with_1e20_defects_per_cm3": {"fall_at_300_K_percent": 10, "added_thermal_resistivity_at_300_K_m_K_per_kW": 9.1, "conductivity_at_300_K_with_part_of_the_scattering_W_per_m_K": {"the change of mass alone": 11.9, "the change of the bonds alone": 11.1}, "other_conductivities_W_per_m_K": {"at 200 K": {"pure": 21.1, "with_defects": 17.7}, "at 400 K": {"pure": 8.81, "with_defects": 8.19}, "at 600 K": {"pure": 5.85, "with_defects": 5.6}, "with boundaries that limit free paths to 20 nm, at 300 K": {"pure": 3.67, "with_defects": 3.35}, "with boundaries that limit free paths to 100 nm, at 300 K": {"pure": 6.1, "with_defects": 5.45}, "with boundaries that limit free paths to 1000 nm, at 300 K": {"pure": 9.62, "with_defects": 8.56}}, "below_which_half_of_the_heat_is_carried_by_relaxation_times_at_300_K": {"frequency_THz": {"pure": 1.5}, "free_path_nm": {"pure": 130}}, "mean_scattering_rates_of_phonons_at_300_K_per_ns": {"0.5 THz": {"by_the_defects": 0.071, "by_their_mass_alone": 0.0034, "by_their_bonds_alone": 0.068, "in_the_pure_crystal": 4.2}, "1 THz": {"by_the_defects": 0.87, "by_their_mass_alone": 0.052, "by_their_bonds_alone": 0.83, "in_the_pure_crystal": 14}, "1.5 THz": {"by_the_defects": 3.2, "by_their_mass_alone": 0.27, "by_their_bonds_alone": 3.1, "in_the_pure_crystal": 31}, "2 THz": {"by_the_defects": 7.9, "by_their_mass_alone": 0.94, "by_their_bonds_alone": 7.8, "in_the_pure_crystal": 56}, "3 THz": {"by_the_defects": 45, "by_their_mass_alone": 9.4, "by_their_bonds_alone": 42, "in_the_pure_crystal": 120}, "4 THz": {"by_the_defects": 66, "by_their_mass_alone": 20, "by_their_bonds_alone": 63, "in_the_pure_crystal": 190}}}, "lowest_resonance": {"frequency_THz": 4.5}, "the_guest's_neighbours": [{"to": "6 O", "distance_Å": 1.97, "stretching_constant_eV_per_Å2": 4.1}], "In's_neighbours_in_the_pure_crystal": [{"to": "6 O", "distance_Å": 2.19, "stretching_constant_eV_per_Å2": 4.2}], "principal_stiffnesses_against_moving_that_atom_alone_eV_per_Å2": {"Cu": [18.3, 20.8, 20.8], "In in the pure crystal": [9.8, 18.2, 18.2]}}}, "agreement": "At 300 K, 1e20 of these defects per cm³ lower the mean conductivity by 10% in r²SCAN, 8.9% in HSE06 and 10% in PBEsol. So the methods agree closely on the added resistivity, whose largest value is 1.15 times the smallest. Beside that of the In that it replaces, the guest's mean stiffness is 32% higher in r²SCAN, 52% higher in HSE06 and 30% higher in PBEsol. In every method the change of the bonds alone scatters more than that of mass. The lowest resonance is at 4.6 THz in r²SCAN, 4.7 THz in HSE06 and 4.5 THz in PBEsol.", "structure": {"host": {"cell_in_Å": {"r²SCAN": {"a": 10.176}, "HSE06": {"a": 10.151}, "PBEsol": {"a": 10.17}}, "sites_in_r²SCAN": [["In", "8a", 0.0, 0.0, 0.0], ["In", "24d", 0.2838, 0.0, 0.25], ["O", "48e", 0.0954, 0.1402, 0.6321]], "starting_structure": "a measured one from the Crystallography Open Database"}, "the_guest's_place_in_r²SCAN_as_fractions_of_the_cell": [0.0, 0.0, 0.0], "nearby_atoms_in_r²SCAN_in_Å_from_the_guest_with_x_along_a_and_y_in_the_plane_of_a_and_b": [["Cu", 0.0, 0.0, 0.0], ["O", 0.82, -1.26, -1.27], ["O", -1.27, 0.82, -1.27], ["O", -1.27, -1.27, 0.82], ["O", -0.82, 1.26, 1.27], ["O", 1.27, -0.82, 1.27], ["O", 1.27, 1.27, -0.82], ["In", 2.17, 0.04, -2.52], ["In", -2.17, -0.04, 2.52], ["In", -2.52, 2.17, 0.04], ["In", 2.52, -2.17, -0.04], ["In", 0.04, -2.52, 2.17], ["In", -0.04, 2.52, -2.17]]}, "notes": {"on all the methods": ["These values are for this defect alone, spread at random, with no clusters or precipitates. The higher concentrations may be far more than the crystal can dissolve.", "A charged defect comes with free carriers or with other defects that balance its charge, and their own scattering is left out, as is any heat that carriers conduct. For a shallow dopant, the free carriers can scatter more than the dopant does.", "The charge's pull on the ions is included only within the supercell. In 16 tests in r²SCAN, carrying it on to 11 Å by Coulomb's law typically raised the added resistivity by about 10% (from −4 to +21%), so it's probably a little low here, unless other charges screen that pull. The rates at the lowest frequencies typically rose by half, and at most nearly threefold, while some others fell. In 56 more tests it moved the lowest resonance by over 10% in about a tenth, and at most by a factor of two.", "Spin–orbit coupling is left out.", "In r²SCAN, the added resistivity at 1e20 per cm³ changes by 2.9% without the finest mesh of wavevectors, by relaxation times, and by 13% if the second neighbours' own force constants come from the strain alone.", "The pure crystal's own force constants and scattering rates were calculated once beforehand, in 3,267 core-hours, which the runs below leave out.", "VASP prints its BRMIX warning once in a charged cell's first, rough run, since that starts from neutral atoms' density. That one is harmless."], "on r²SCAN": ["Its highest filled level lies only 0.33 eV below the lowest empty one of that spin. The force constants are sensitive to that gap, and phonons may also scatter by exciting the electrons, which is left out."], "on PBEsol": ["Its highest filled level lies only 0.30 eV below the lowest empty one of that spin. The force constants are sensitive to that gap, and phonons may also scatter by exciting the electrons, which is left out."]}, "run_times": ["r²SCAN relaxation in VASP (80 atoms): 1,268 s on 16 vCPUs (Intel Xeon).", "r²SCAN force constants in VASP (80 atoms): 2,314 s on 16 vCPUs (Intel Xeon).", "the change in the force constants, and the supercell's stability, 4 runs: 2 to 4 s each on 4 vCPUs (AMD EPYC).", "r²SCAN relaxation in VASP, 2 runs (160 atoms): 1,143 to 7,314 s each on 32 vCPUs (AMD EPYC, Intel Xeon).", "r²SCAN force constants in VASP, 2 runs (160 atoms): 3,257 to 4,822 s each on 32 vCPUs (AMD EPYC).", "the T-matrix, and the Boltzmann equation in phono3py, 3 runs: 239 to 299 s each on 16 vCPUs (AMD EPYC, Intel Xeon).", "the scattering's phase shifts, for any resonances, 3 runs: 86 to 186 s each on 16 vCPUs (Intel Xeon).", "HSE06 relaxation in VASP (80 atoms): 2,961 s on 32 vCPUs (AMD EPYC).", "HSE06 force constants in VASP, 2 runs (80 atoms): 3,698 to 5,018 s each on 32 vCPUs (AMD EPYC).", "PBEsol relaxation in VASP (80 atoms): 302 s on 16 vCPUs (Intel Xeon).", "PBEsol force constants in VASP (80 atoms): 928 s on 16 vCPUs (Intel Xeon)."]}